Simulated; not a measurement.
{"formula": "K4VP2S9", "space_group": "Pna2_1", "property": "refractive index and optical absorption", "method": {"name": "r²SCAN+rVV10 by independent particles, moved to HSE06's gap, without excitons, local fields, phonons or spin–orbit coupling", "program": "dft", "known_error": "We have no test on magnets, and in our tests on 54 other crystals with direct gaps over 1.2 eV, it missed the refractive index measured below the gap by 3% on average."}, "notes": ["In a magnet one shift for all transitions is crude, and those within an ion's own shell, which colour many such crystals, are missing.", "HSE06 can open a false gap in a magnetic chalcogenide, pnictide or intermetallic compound of V, Cr, Fe, Co or Ni that is really a metal, or make a real gap far too wide: in one of our tests three times the measured one.", "The onsets share the error of HSE06's gap. In our tests on 44 magnetic insulators of 3d metals, HSE06 missed the measured gap, mostly an edge of absorption, by 0.7 eV on average, and was usually too wide.", "The remaining notes are on the crystal's structure and ground state.", "Without a U, the gap in r²SCAN+rVV10 of a compound with moments on an open d shell can be several times too narrow.", "r²SCAN+rVV10 can choose the wrong magnetic order, or give one to a crystal that really has none."], "caution": "The crystal's structure or ground state is in some doubt; see the notes after the results.", "structure": {"cell": {"a": 19.195, "b": 6.734, "c": 12.745}, "sites": [["K", "4a", 0.0345, 0.2437, 0], ["K", "4a", 0.0678, 0.7502, 0.2003], ["K", "4a", 0.182, 0.7448, 0.6495], ["K", "4a", 0.2158, 0.2502, 0.8503], ["V", "4a", 0.125, 0.141, 0.425], ["P", "4a", 0.019, 0.7489, 0.825], ["P", "4a", 0.2308, 0.7481, 0.0252], ["S", "4a", 0.014, 0.2481, 0.4824], ["S", "4a", 0.0669, 0.4966, 0.7852], ["S", "4a", 0.0696, 0.996, 0.7827], ["S", "4a", 0.0814, 0.2484, 0.2614], ["S", "4a", 0.1248, 0.8272, 0.425], ["S", "4a", 0.1687, 0.2467, 0.5889], ["S", "4a", 0.1808, 0.4998, 0.0671], ["S", "4a", 0.1825, 0.9994, 0.0656], ["S", "4a", 0.2362, 0.2464, 0.3678]], "relaxed_in": "r²SCAN+rVV10", "starting_structure": "a measured one from the Crystallography Open Database"}, "values": {"refractive_index_at_long_wavelengths": 2.1, "electronic_permittivity": 4.4, "refractive_index_at_589_nm": 2.22, "refractive_index_at_589_nm_by_polarisation": {"along a": 2.25, "along b": 2.28, "along c": 2.12}, "birefringence_at_long_wavelengths": 0.129, "birefringence_at_589_nm": 0.162, "abbe_number": null, "onset_of_direct_absorption_at_1_per_μm_eV": 2.61, "onset_above_band_gap_eV": 0.3, "onset_of_direct_absorption_at_10_per_μm_eV": 3.54, "direct_absorption_at_589_nm_per_μm": 0, "efficiency_of_an_ideal_solar_cell_0.5_μm_thick_by_direct_absorption_percent": 9.9}, "ground_state": {"method": "r²SCAN+rVV10", "program": "dft", "energy_above_hull_meV_per_atom": 0, "magnetic_order": "ferromagnetic", "kind_of_order_is_decided_in_this_method": false}, "notes_on_the_results": {"notes": ["Every transition is moved up by 0.86 eV, which makes the least direct gap 2.40 eV, as in HSE06. The band gap in HSE06 is 2.31 eV, and without phonons nothing is absorbed between the two. The calculated cell is nearly 2 copies of a smaller one, whose bands it folds together, so the least direct gap here may be an indirect gap of that smaller cell.", "The transition across r²SCAN+rVV10's least direct gap, at Γ in this cell's folded zone, is forbidden or nearly so: its Kane energy 2|p|²/m is under 0.01 eV. The first transition at that point whose mean Kane energy is 1 eV or more lies 1.34 eV higher.", "Some polarisation reaches 1 per μm at 2.49 eV, and at 2.63 eV all of them do, a spread of 0.14 eV. By axis, it is first reached at 2.63 eV along a, 2.49 eV along b and 2.63 eV along c. In between, the strongest absorption falls back to 1.3 per μm, at 2.58 eV.", "Up to 9 eV, the mean ε₂, smoothed by 0.1 eV, has peaks of 2.2 at 3.7 eV, 2.4 at 4.3 eV and 4.8 at 5.7 eV.", "The mean index rises by 0.1448 from 656 to 486 nm, for an Abbe number of 8.4, which doesn't count, since the crystal absorbs at or near those wavelengths.", "Sunlight (AM1.5G) offers 8.8 mA/cm² above the band gap of 2.31 eV, of which a film 500 nm thick on a mirror, with no reflection at its front, absorbs 5.4 by direct transitions. With only the radiative loss of a perfect absorber with that gap, a film's efficiency would be 9.9%.", "The remaining notes are on the crystal's structure and ground state.", "The magnetic order is undecided, since the lowest states are too close to rank with confidence."]}, "run_times": {"this_property": ["HSE06 single point with band energies (64 atoms, 4 k-points, bands at 2 k-points, spin-polarised): 2.2 min on 32 vCPUs (AMD EPYC).", "r²SCAN+rVV10 single point with independent-particle optics (64 atoms, 30 k-points, 544 bands, k·p interpolation between the k-points, spin-polarised): 6.9 min on 16 vCPUs (AMD EPYC).", "r²SCAN+rVV10 single point with independent-particle optics (64 atoms, 30 k-points, 1 k-point for the optics, 131 empty bands, spin-polarised): 11 min on 16 vCPUs (AMD EPYC).", "Together these used 6.0 vCPU-hours."]}}